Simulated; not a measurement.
{"formula": "BaGa2H2", "space_group": "P-3m1", "property": "surface energy and work function", "of": {"face": "(0 1 -1 1)", "termination": "H, with Ga at 0.21 Å beneath it as cut"}, "method": {"name": "r²SCAN on a slab", "program": "dft", "known_error": "In our r²SCAN tests, work functions were 0.2 eV too low on average and up to 0.7 (37 faces of 16 crystals), and five elements' mean surface energies within 21% of measurement; compounds' are untested."}, "notes": ["The surface stress is rough: in our test on one face of a metal, it went from 0.8 to 1.9 N/m with the mesh and the thickness.", "The cut breaks 7.0 Ba–Ga (3.49 Å), 7.0 Ba–H (2.69 Å) and 3.5 Ga–Ga (2.63 Å) bonds per nm², for the two new faces together.", "The slab is bare and stoichiometric. A learned potential (PET-OMat) chose its cut and starting positions, from which r²SCAN relaxed it. A reconstruction may have been missed, and no other thickness was tried."], "values": {"surface_energy_J_per_m2": 0.8, "work_function_eV": 3.39, "tensile_surface_stress_averaged_over_directions_N_per_m": 0.3, "outer_atoms_move_out_from_slab_middle_A": {"H": 0.07}}, "structure": {"cell": {"a": 4.513, "c": 4.96}, "sites": [["Ba", "1a", 0, 0, 0], ["Ga", "2d", "1/3", "2/3", 0.468], ["H", "2d", "1/3", "2/3", 0.131]], "relaxed_in": "r²SCAN", "starting_structure": "a measured one, of the deuterated compound, from the Crystallography Open Database", "slab": {"atoms": 25, "thickness_A": 15.4, "surface_cell": {"a": 4.51, "b": 6.71, "gamma": 109.7}}}, "ground_state": {"method": "r²SCAN", "program": "dft", "energy_above_hull_meV_per_atom": 0, "magnetic_order": "none"}, "run_times": {"this_property": ["The learned potential PET-OMat, first guess at the structure, which DFT may not use (5 atoms): 9 s on 4 vCPUs (AMD EPYC).", "The learned potential PET-OMat, screening and relaxations of candidate slabs, 3 runs (at most 112 atoms): from 19 s (1 face) to 2.6 min (14 faces) on 16 vCPUs (Intel Xeon), summing to 3.3 min.", "r²SCAN relaxation in a fixed cell, 4 runs (cell with vacuum): from 27 s (25 atoms, 64 k-points, 5 steps) to 40 s (30 atoms, 40 k-points, 6 steps) on 16 vCPUs, summing to 2.1 min.", "r²SCAN single point, 5 runs: from 16 s (10 atoms, 1,176 k-points) to 43 s (25 atoms, 144 k-points, cell with vacuum) on 16 vCPUs (AMD EPYC), summing to 2.5 min.", "r²SCAN single point, 2 runs (5 atoms, 3,168 k-points): 86 to 88 s each on 4 vCPUs (AMD EPYC).", "r²SCAN single point with band energies (30 atoms, 84 k-points, bands at 22 k-points, cell with vacuum): 39 s on 16 vCPUs (AMD EPYC).", "Together these used 2.5 vCPU-hours.", "These runs were for 4 cuts of its faces together."]}}